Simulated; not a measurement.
{"formula": "Mn3Co5", "space_group": "Cmmm", "property": "optical response and colour of a metal", "method": {"name": "r²SCAN", "program": "dft", "known_error": "In our tests on 21 metals, its reflectance near 633 nm missed the measured one by 4 percentage points in the median, but by 19 to 28 in copper, TiN and AuAl₂, and in an earlier test by 38 in VN."}, "notes": ["The spectrum is that of independent particles, without local fields or spin–orbit coupling. The free electrons' damping isn't calculated, but taken as 0.1 eV. The transitions between bands are smeared by 0.1 eV, and their lifetimes, which would smooth peaks and dips, are left out.", "A reflectance is a flat surface's at normal incidence, and the colour is that of its mirror reflection in daylight. They and ε are means over polarisations. The film is free-standing and has that mean ε, and the sunlight is AM1.5G. The sphere is far smaller than the wavelength, and a value for a range is a mean over photon energy. The dip is the lowest clear local minimum from 390 to 750 nm, and its place is only rough.", "These are the figures of the magnetic order that is given, and can change much with that order. The plasma energy and colour can be far off if the moments are false.", "The lowest plasmon is taken as the first energy at which ε₁ rises through zero with an ε₂ under 2, or under 5 if that zero is sharp. The strongest peak of energy loss can lie far higher. Over 8 eV ε₁ often grazes zero, so the plasmon can be many eV wide, and another zero could have counted. Its energy hasn't been tested against measurement.", "The remaining notes are on the crystal's structure and ground state.", "r²SCAN puts the magnetic metals Cr, Fe and Co too low in energy beside many of their compounds, so one that has been made can seem unstable, most of all where that element is among its competing phases.", "r²SCAN can give a metal moments that are too large, or that the real one lacks, and can choose the wrong order.", "r²SCAN's large moments on Mn made several metals' volumes over 5% too large in our tests."], "values": {"unscreened_plasma_energy_of_free_electrons_eV": 4.14, "least_unscreened_plasma_energy_over_polarisations_eV": 4.06, "polarisation_of_plasmon_and_onset": "none, as they are those of the mean ε", "lowest_plasmon_eV": 9.1, "interband_onset_eV": null, "reflectance_percent": {"450 nm": 50, "550 nm": 50, "633 nm": 62, "650 nm": 63}, "permittivity_at_633_nm": {"ε1": -7.1, "ε2": 21}, "dip_in_reflectance": {"wavelength_nm": 510, "reflectance_percent": 47}, "interband_ε2": {"0.5 eV": 30, "0.75 eV": 41, "1 eV": 42, "1.25 eV": 36, "1.5 eV": 36, "2 eV": 20, "3 eV": 19, "5 eV": 6.9}, "plasmonic_quality_−ε1/ε2_at_633_nm": 0.33, "colour_CIELAB": {"L*": 78, "a*": 8, "b*": 3, "C*": 8}, "sunlight_absorbed_by_an_opaque_piece_percent": 40, "daylight_through_a_10_nm_film_percent": 26, "width_of_hyperbolic_range_eV": 0.0, "absorption_of_a_small_sphere_in_water_um2_per_um3": {"400 to 700 nm": 13, "700 to 1350 nm": 4.0}, "mean_interband_ε2_from_800_to_2500_nm": 38}, "structure": {"cell": {"a": 5.707, "b": 8.064, "c": 4.033}, "sites": [["Mn", "2a", 0, 0, 0], ["Mn", "4j", 0, 0.2455, 0.5], ["Co", "2b", 0.5, 0, 0], ["Co", "4e", 0.25, 0.25, 0], ["Co", "4h", 0.2601, 0, 0.5]], "relaxed_in": "r²SCAN", "starting_structure": "a calculated one from the Alexandria database"}, "ground_state": {"method": "r²SCAN", "program": "dft", "energy_above_hull_meV_per_atom": 18, "magnetic_order": "ferromagnetic"}, "notes_on_the_results": {"notes": ["The free electrons' plasma energy is 4.14 eV (4.2 along a, 4.2 along b and 4.1 along c). The mean ε₁ first rises through zero at 0.69 eV, but with an ε₂ of 45 that is too damped to count as a plasmon. The lowest zero that is sharp, or has little loss, is the plasmon at 9.10 eV. By axis, the lowest plasmons are: none under 8 eV (a zero at 0.77 eV is too damped) along a, none under 8 eV (a zero at 0.66 eV is too damped) along b and 7.51 eV (a zero at 0.68 eV is too damped) along c.", "Up to 8 eV, the mean ε₂ of the transitions between bands has local peaks of 43 at 0.9 eV and 19 at 3.0 eV. It is already over 1 at 0.3 eV, the lowest energy that is looked at, so no onset is given. A clear window, in which it stays under 1 just above the plasmon, is looked for only where the plasmon lies under 5 eV.", "The absorption of a small sphere of it in water has no strong, clear peak between 0.5 and 5 eV, but rises to 78 μm² per μm³ by 5 eV. The sphere's plasmon needs ε₁ near −3.5 and a small ε₂.", "From 0.99 eV to 1.23 eV, ε₁ is negative for one polarisation and positive for another, and that is the widest of several such stretches. But to count as hyperbolic it has to be larger in size than ε₂ in both, and no such range is 0.05 eV wide. Within that stretch it comes nearest at 1.08 eV, where ε is −1.2 + 39i along a, −3.4 + 41i along b and 7.8 + 40i along c."]}, "run_times": {"this_property": ["r²SCAN single point with independent-particle optics (8 atoms, 864 k-points, 71 empty bands, spin-polarised): 42 min on 16 vCPUs (AMD EPYC)."]}}